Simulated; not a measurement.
{"material": "amorphous Dy₀.₉Si₀.₁O₁.₅₅ on GaN", "family": "amorphous insulators on GaN and silicon carbide", "design": {"channel": "GaN", "host": "Dy", "guest": "Si", "share": 0.1, "nitrogen": 0}, "what": "one periodic stack of amorphous Dy₀.₉Si₀.₁O₁.₅₅ and GaN(0001), with two interfaces", "formula": "Dy36Ga120H18N120O71Si4", "method": "Quenched from the melt with the learned potential PET-MAD, and partly relaxed in r²SCAN (our DFT code) with the channel's inner planes held. The barriers use this stack's line-up, HSE06 edges for the channel, and dielectric-dependent PBE0 edges for the vibrating glass. The channel is two mirrored halves, whose backs are capped with hydrogen and face each other across a gap.", "check_against_measurements": {"summary": "Barriers for holes were compared with 18 photoemission values from three groups, mostly of simple oxides on GaN. A change of insulator within one group's values was 0.63 eV off, against 1.03 eV for predicting no change, but among the metal oxides alone it was hardly better than predicting no change. Barriers for electrons failed the same check (1.6 eV off, no better than no change), and oxynitrides, the interface's own dipole and the other properties are unchecked.", "properties": {"barrier for holes": {"bar": "missed, with an error in a change of 0.63 eV, where 0.5 was allowed and predicting no change gives 1.03", "least_change_taken_as_resolved": "0.65 eV"}}, "failed": {"barrier for electrons": "an error in a change of 1.63 eV, against a bar of 0.50 and 1.60 for predicting no change"}}, "known_limit": "Against 12 measured cases on GaN and SiC, ten of this method's conduction edges were within about 0.8 eV, as often high as low. MgO's was about 3 eV too low, and that of an oxide of Al and Ti 1.5 eV too high. So a change in the barrier for electrons between insulators was no better than predicting none. Where our DFT code holds a lanthanide's 4f shell in the core, it uses pslibrary's PAW files with an added f projector. That projector was set by agreement with VASP, so a repeat in VASP isn't wholly independent.", "caveats": ["The learned potential treated Dy as Y. DFT has Dy with its 4f shell in the core, so the edges leave out any 4f levels.", "By our own rule, a cell is partly crystallised if its cations' strongest Bragg peak is over half a perfect crystal's. Glassy ones have 0.15 to 0.4 of it, and some lie between.", "The hybrid's gaps of these glasses can miss those of real films by about 2 eV either way. Silica's is 9.9 eV against a measured 8.9 (Afanas'ev and Stesmans, 2000), and MgO's barriers on GaN are 2.3 eV for holes and 0.1 for electrons, against a measured 1.2 and 2.8 (Supardan and colleagues, 2019)."], "quench_ps": 13.8, "partly_crystallised": false, "strongest_bragg_peak_of_the_cations": 0.425, "barriers_ev": {"electrons": 1.04, "holes": 1.432}, "r2scan_gap_at_one_k_point_ev": 2.213, "largest_force_left_ev_angstrom": 0.098, "structure_from_learned_potential": {"lattice_angstrom": [[9.567, 5.524, 0.0], [-9.567, 5.524, 0.0], [0.0, 0.0, 45.552]], "sites_fractional": [["Ga", 0.0137, 0.5021, 0.6179], ["Ga", 0.1655, 0.834, 0.6167], ["Ga", 0.9973, 0.9943, 0.6176], ["Ga", 0.1594, 0.3212, 0.614], ["Ga", 0.3353, 0.6698, 0.6063], ["Ga", 0.3324, 0.1621, 0.6185], ["Ga", 0.4979, 0.4983, 0.6165], ["Ga", 0.6684, 0.8316, 0.6154], ["Ga", 0.4981, 0.0008, 0.6151], ["Ga", 0.6704, 0.3358, 0.6143], ["Ga", 0.829, 0.6629, 0.6176], ["Ga", 0.8348, 0.1709, 0.6168], ["N", 0.1685, 0.6701, 0.601], ["N", 0.3313, 0.9984, 0.6017], ["N", 0.1666, 0.1584, 0.6017], ["N", 0.3296, 0.4976, 0.6021], ["N", 0.5033, 0.8355, 0.6005], ["N", 0.4976, 0.332, 0.6025], ["N", 0.6632, 0.6629, 0.6017], ["N", 0.8337, 0.0017, 0.6026], ["N", 0.6664, 0.166, 0.6015], ["N", 0.8436, 0.5033, 0.6028], ["N", 0.9966, 0.8285, 0.6023], ["N", 0.9997, 0.3327, 0.6011], ["Ga", 0.1638, 0.667, 0.5579], ["Ga", 0.3326, 0.0002, 0.5592], ["Ga", 0.1668, 0.164, 0.5592], ["Ga", 0.3332, 0.4975, 0.558], ["Ga", 0.503, 0.8362, 0.5575], ["Ga", 0.499, 0.3322, 0.5595], ["Ga", 0.6668, 0.666, 0.5591], ["Ga", 0.8345, 0.0011, 0.5596], ["Ga", 0.6673, 0.1669, 0.5589], ["Ga", 0.8354, 0.5013, 0.5597], ["Ga", 0.9991, 0.8328, 0.5597], ["Ga", 0.9991, 0.3333, 0.5588], ["N", 0.0, 0.5, 0.5449], ["N", 0.1667, 0.8333, 0.5449], ["N", 0.0, 0.0, 0.5449], ["N", 0.1667, 0.3333, 0.5449], ["N", 0.3333, 0.6667, 0.5449], ["N", 0.3333, 0.1667, 0.5449], ["N", 0.5, 0.5, 0.5449], ["N", 0.6667, 0.8333, 0.5449], ["N", 0.5, 0.0, 0.5449], ["N", 0.6667, 0.3333, 0.5449], ["N", 0.8333, 0.6667, 0.5449], ["N", 0.8333, 0.1667, 0.5449], ["Ga", 0.0, 0.5, 0.5019], ["Ga", 0.1667, 0.8333, 0.5019], ["Ga", 0.0, 0.0, 0.5019], ["Ga", 0.1667, 0.3333, 0.5019], ["Ga", 0.3333, 0.6667, 0.5019], ["Ga", 0.3333, 0.1667, 0.5019], ["Ga", 0.5, 0.5, 0.5019], ["Ga", 0.6667, 0.8333, 0.5019], ["Ga", 0.5, 0.0, 0.5019], ["Ga", 0.6667, 0.3333, 0.5019], ["Ga", 0.8333, 0.6667, 0.5019], ["Ga", 0.8333, 0.1667, 0.5019], ["N", 0.1667, 0.6667, 0.4879], ["N", 0.3333, 1.0, 0.4879], ["N", 0.1667, 0.1667, 0.4879], ["N", 0.3333, 0.5, 0.4879], ["N", 0.5, 0.8333, 0.4879], ["N", 0.5, 0.3333, 0.4879], ["N", 0.6667, 0.6667, 0.4879], ["N", 0.8333, 1.0, 0.4879], ["N", 0.6667, 0.1667, 0.4879], ["N", 0.8333, 0.5, 0.4879], ["N", 0.0, 0.8333, 0.4879], ["N", 1.0, 0.3333, 0.4879], ["Ga", 0.1667, 0.6667, 0.4449], ["Ga", 0.3333, 1.0, 0.4449], ["Ga", 0.1667, 0.1667, 0.4449], ["Ga", 0.3333, 0.5, 0.4449], ["Ga", 0.5, 0.8333, 0.4449], ["Ga", 0.5, 0.3333, 0.4449], ["Ga", 0.6667, 0.6667, 0.4449], ["Ga", 0.8333, 1.0, 0.4449], ["Ga", 0.6667, 0.1667, 0.4449], ["Ga", 0.8333, 0.5, 0.4449], ["Ga", 0.0, 0.8333, 0.4449], ["Ga", 1.0, 0.3333, 0.4449], ["N", 0.0, 0.5, 0.4309], ["N", 0.1667, 0.8333, 0.4309], ["N", 0.0, 0.0, 0.4309], ["N", 0.1667, 0.3333, 0.4309], ["N", 0.3333, 0.6667, 0.4309], ["N", 0.3333, 0.1667, 0.4309], ["N", 0.5, 0.5, 0.4309], ["N", 0.6667, 0.8333, 0.4309], ["N", 0.5, 0.0, 0.4309], ["N", 0.6667, 0.3333, 0.4309], ["N", 0.8333, 0.6667, 0.4309], ["N", 0.8333, 0.1667, 0.4309], ["Ga", 0.0, 0.5, 0.3879], ["Ga", 0.1667, 0.8333, 0.3879], ["Ga", 0.0, 0.0, 0.3879], ["Ga", 0.1667, 0.3333, 0.3879], ["Ga", 0.3333, 0.6667, 0.3879], ["Ga", 0.3333, 0.1667, 0.3879], ["Ga", 0.5, 0.5, 0.3879], ["Ga", 0.6667, 0.8333, 0.3879], ["Ga", 0.5, 0.0, 0.3879], ["Ga", 0.6667, 0.3333, 0.3879], ["Ga", 0.8333, 0.6667, 0.3879], ["Ga", 0.8333, 0.1667, 0.3879], ["N", 0.1667, 0.6667, 0.3738], ["N", 0.3333, 1.0, 0.3738], ["N", 0.1667, 0.1667, 0.3738], ["N", 0.3333, 0.5, 0.3738], ["N", 0.5, 0.8333, 0.3738], ["N", 0.5, 0.3333, 0.3738], ["N", 0.6667, 0.6667, 0.3738], ["N", 0.8333, 1.0, 0.3738], ["N", 0.6667, 0.1667, 0.3738], ["N", 0.8333, 0.5, 0.3738], ["N", 0.0, 0.8333, 0.3738], ["N", 1.0, 0.3333, 0.3738], ["H", 0.3333, 1.0, 0.3514], ["H", 0.1667, 0.1667, 0.3514], ["H", 0.3333, 0.5, 0.3514], ["H", 0.5, 0.8333, 0.3514], ["H", 0.6667, 0.6667, 0.3514], ["H", 0.6667, 0.1667, 0.3514], ["H", 0.8333, 0.5, 0.3514], ["H", 0.0, 0.8333, 0.3514], ["H", 1.0, 0.3333, 0.3514], ["Ga", 0.0046, 0.504, 0.0018], ["Ga", 0.1638, 0.8351, 0.0018], ["Ga", 0.9985, 0.0077, 0.0005], ["Ga", 0.1655, 0.331, 0.0004], ["Ga", 0.3357, 0.6735, 0.0003], ["Ga", 0.3339, 0.164, 0.9994], ["Ga", 0.4952, 0.4986, 0.0001], ["Ga", 0.6694, 0.831, 0.0008], ["Ga", 0.4984, 0.0001, 0.0002], ["Ga", 0.663, 0.3321, 0.9994], ["Ga", 0.8306, 0.6622, 0.9981], ["Ga", 0.83, 0.1662, 0.9977], ["N", 0.1688, 0.6713, 0.0154], ["N", 0.3332, 0.9997, 0.0148], ["N", 0.1695, 0.1675, 0.0144], ["N", 0.3302, 0.5023, 0.0139], ["N", 0.5039, 0.8359, 0.0141], ["N", 0.4982, 0.3334, 0.014], ["N", 0.6656, 0.6623, 0.0139], ["N", 0.8307, 0.0022, 0.0144], ["N", 0.6653, 0.167, 0.0135], ["N", 0.8325, 0.4989, 0.0135], ["N", 0.9933, 0.8339, 0.0132], ["N", 0.9977, 0.331, 0.0135], ["Ga", 0.1674, 0.6674, 0.0576], ["Ga", 0.3338, 0.0004, 0.0572], ["Ga", 0.1675, 0.1667, 0.057], ["Ga", 0.333, 0.5004, 0.0568], ["Ga", 0.5007, 0.8339, 0.0569], ["Ga", 0.4999, 0.3332, 0.0567], ["Ga", 0.6669, 0.6659, 0.0567], ["Ga", 0.833, 0.0008, 0.0569], ["Ga", 0.6671, 0.1668, 0.0564], ["Ga", 0.8328, 0.5, 0.0566], ["Ga", 0.9983, 0.8331, 0.0565], ["Ga", 0.9992, 0.3321, 0.0566], ["N", 0.0, 0.5, 0.0711], ["N", 0.1667, 0.8333, 0.0711], ["N", 0.0, 0.0, 0.0711], ["N", 0.1667, 0.3333, 0.0711], ["N", 0.3333, 0.6667, 0.0711], ["N", 0.3333, 0.1667, 0.0711], ["N", 0.5, 0.5, 0.0711], ["N", 0.6667, 0.8333, 0.0711], ["N", 0.5, 0.0, 0.0711], ["N", 0.6667, 0.3333, 0.0711], ["N", 0.8333, 0.6667, 0.0711], ["N", 0.8333, 0.1667, 0.0711], ["Ga", 0.0, 0.5, 0.114], ["Ga", 0.1667, 0.8333, 0.114], ["Ga", 0.0, 0.0, 0.114], ["Ga", 0.1667, 0.3333, 0.114], ["Ga", 0.3333, 0.6667, 0.114], ["Ga", 0.3333, 0.1667, 0.114], ["Ga", 0.5, 0.5, 0.114], ["Ga", 0.6667, 0.8333, 0.114], ["Ga", 0.5, 0.0, 0.114], ["Ga", 0.6667, 0.3333, 0.114], ["Ga", 0.8333, 0.6667, 0.114], ["Ga", 0.8333, 0.1667, 0.114], ["N", 0.1667, 0.6667, 0.1281], ["N", 0.3333, 1.0, 0.1281], ["N", 0.1667, 0.1667, 0.1281], ["N", 0.3333, 0.5, 0.1281], ["N", 0.5, 0.8333, 0.1281], ["N", 0.5, 0.3333, 0.1281], ["N", 0.6667, 0.6667, 0.1281], ["N", 0.8333, 1.0, 0.1281], ["N", 0.6667, 0.1667, 0.1281], ["N", 0.8333, 0.5, 0.1281], ["N", 0.0, 0.8333, 0.1281], ["N", 1.0, 0.3333, 0.1281], ["Ga", 0.1667, 0.6667, 0.171], ["Ga", 0.3333, 1.0, 0.171], ["Ga", 0.1667, 0.1667, 0.171], ["Ga", 0.3333, 0.5, 0.171], ["Ga", 0.5, 0.8333, 0.171], ["Ga", 0.5, 0.3333, 0.171], ["Ga", 0.6667, 0.6667, 0.171], ["Ga", 0.8333, 1.0, 0.171], ["Ga", 0.6667, 0.1667, 0.171], ["Ga", 0.8333, 0.5, 0.171], ["Ga", 0.0, 0.8333, 0.171], ["Ga", 1.0, 0.3333, 0.171], ["N", 0.0, 0.5, 0.1851], ["N", 0.1667, 0.8333, 0.1851], ["N", 0.0, 0.0, 0.1851], ["N", 0.1667, 0.3333, 0.1851], ["N", 0.3333, 0.6667, 0.1851], ["N", 0.3333, 0.1667, 0.1851], ["N", 0.5, 0.5, 0.1851], ["N", 0.6667, 0.8333, 0.1851], ["N", 0.5, 0.0, 0.1851], ["N", 0.6667, 0.3333, 0.1851], ["N", 0.8333, 0.6667, 0.1851], ["N", 0.8333, 0.1667, 0.1851], ["Ga", 0.0, 0.5, 0.2281], ["Ga", 0.1667, 0.8333, 0.2281], ["Ga", 0.0, 0.0, 0.2281], ["Ga", 0.1667, 0.3333, 0.2281], ["Ga", 0.3333, 0.6667, 0.2281], ["Ga", 0.3333, 0.1667, 0.2281], ["Ga", 0.5, 0.5, 0.2281], ["Ga", 0.6667, 0.8333, 0.2281], ["Ga", 0.5, 0.0, 0.2281], ["Ga", 0.6667, 0.3333, 0.2281], ["Ga", 0.8333, 0.6667, 0.2281], ["Ga", 0.8333, 0.1667, 0.2281], ["N", 0.1667, 0.6667, 0.2421], ["N", 0.3333, 1.0, 0.2421], ["N", 0.1667, 0.1667, 0.2421], ["N", 0.3333, 0.5, 0.2421], ["N", 0.5, 0.8333, 0.2421], ["N", 0.5, 0.3333, 0.2421], ["N", 0.6667, 0.6667, 0.2421], ["N", 0.8333, 1.0, 0.2421], ["N", 0.6667, 0.1667, 0.2421], ["N", 0.8333, 0.5, 0.2421], ["N", 0.0, 0.8333, 0.2421], ["N", 1.0, 0.3333, 0.2421], ["H", 0.3333, 1.0, 0.2645], ["H", 0.1667, 0.1667, 0.2645], ["H", 0.3333, 0.5, 0.2645], ["H", 0.5, 0.8333, 0.2645], ["H", 0.6667, 0.6667, 0.2645], ["H", 0.6667, 0.1667, 0.2645], ["H", 0.8333, 0.5, 0.2645], ["H", 0.0, 0.8333, 0.2645], ["H", 1.0, 0.3333, 0.2645], ["O", 0.9289, 0.3543, 0.7254], ["Dy", 0.1898, 0.5091, 0.9367], ["O", 0.8305, 0.654, 0.9559], ["O", 0.9135, 0.561, 0.8827], ["Dy", 0.7089, 0.1507, 0.8658], ["Dy", 0.5097, 0.2533, 0.802], ["O", 0.8548, 0.0576, 0.7147], ["O", 0.338, 0.6975, 0.9599], ["Dy", 0.6698, 0.0033, 0.6782], ["Si", 0.5816, 0.5651, 0.8037], ["O", 0.9138, 0.2893, 0.8487], ["O", 0.6779, 0.8821, 0.7532], ["Dy", 0.5162, 0.3295, 0.6811], ["O", 0.1567, 0.0101, 0.7076], ["Dy", 0.7265, 0.9174, 0.8025], ["O", 0.9545, 0.9799, 0.7619], ["O", 0.685, 0.2931, 0.8984], ["Dy", 0.6419, 0.6437, 0.9311], ["Dy", 0.9979, 0.869, 0.9386], ["O", 0.3898, 0.0639, 0.7738], ["O", 0.9888, 0.9771, 0.6575], ["O", 0.1578, 0.3015, 0.6534], ["O", 0.5567, 0.4824, 0.7175], ["Dy", 0.073, 0.1484, 0.688], ["O", 0.9125, 0.5888, 0.7088], ["O", 0.6861, 0.291, 0.7737], ["Dy", 0.9912, 0.1814, 0.9255], ["O", 0.6067, 0.7799, 0.8997], ["O", 0.3681, 0.826, 0.7927], ["O", 0.1563, 0.8517, 0.9618], ["O", 0.6609, 0.3281, 0.9587], ["Dy", 0.3302, 0.9605, 0.6863], ["O", 0.247, 0.2348, 0.7701], ["Dy", 0.3467, 0.3988, 0.8636], ["O", 0.6344, 0.9295, 0.845], ["O", 0.563, 0.4551, 0.7773], ["Dy", 0.1994, 0.0401, 0.8665], ["O", 0.4905, 0.9842, 0.6549], ["O", 0.911, 0.9903, 0.8283], ["O", 0.0265, 0.0235, 0.8978], ["Dy", 0.8509, 0.4433, 0.9338], ["O", 0.0531, 0.585, 0.8266], ["Dy", 0.7359, 0.1674, 0.7429], ["O", 0.3077, 0.5673, 0.8497], ["Dy", 0.9626, 0.7095, 0.8082], ["O", 0.544, 0.9975, 0.7161], ["Dy", 0.6754, 0.4419, 0.8697], ["Si", 0.9715, 0.7285, 0.8831], ["Dy", 0.1813, 0.0288, 0.7539], ["O", 0.3585, 0.1802, 0.8961], ["O", 0.4851, 0.9682, 0.901], ["O", 0.0904, 0.3822, 0.7968], ["Dy", 0.0745, 0.483, 0.8692], ["O", 0.4912, 0.9959, 0.9589], ["O", 0.8328, 0.1893, 0.6575], ["Dy", 0.8265, 0.9148, 0.8725], ["O", 0.8034, 0.666, 0.6574], ["O", 0.3533, 0.0181, 0.8304], ["Dy", 0.2948, 0.8329, 0.9322], ["O", 0.8165, 0.1547, 0.9569], ["O", 0.2201, 0.2105, 0.8384], ["O", 0.9975, 0.8082, 0.8523], ["O", 0.2119, 0.3624, 0.9012], ["O", 0.4794, 0.4961, 0.9595], ["Dy", 0.3669, 0.4451, 0.747], ["Dy", 0.4498, 0.782, 0.873], ["O", 0.6831, 0.3581, 0.6538], ["Si", 0.8288, 0.9287, 0.7371], ["O", 0.4442, 0.6663, 0.705], ["O", 0.9872, 0.3818, 0.9121], ["O", 0.1516, 0.8745, 0.7902], ["O", 0.1137, 0.823, 0.9017], ["O", 0.7415, 0.6929, 0.8072], ["Dy", 0.428, 0.7963, 0.7401], ["O", 0.1626, 0.8245, 0.6569], ["Dy", 0.7257, 0.4678, 0.7425], ["O", 0.6472, 0.8258, 0.6553], ["Dy", 0.8624, 0.3915, 0.6816], ["O", 0.2496, 0.664, 0.9], ["O", 0.3498, 0.1637, 0.9591], ["Dy", 0.9842, 0.7937, 0.6847], ["O", 0.9976, 0.0344, 0.9604], ["Dy", 0.0606, 0.1791, 0.8023], ["O", 0.0281, 0.5233, 0.9619], ["O", 0.9217, 0.5596, 0.7729], ["Dy", 0.8801, 0.3561, 0.8048], ["Dy", 0.6488, 0.961, 0.9348], ["O", 0.8199, 0.8038, 0.7165], ["O", 0.0685, 0.507, 0.6571], ["Dy", 0.3405, 0.3185, 0.9327], ["Dy", 0.0684, 0.5765, 0.7382], ["O", 0.5374, 0.4612, 0.8329], ["O", 0.6711, 0.2991, 0.8353], ["O", 0.2396, 0.3504, 0.7089], ["O", 0.6793, 0.8175, 0.9604], ["Si", 0.3193, 0.9398, 0.7987], ["O", 0.8232, 0.1387, 0.7874], ["O", 0.1694, 0.3253, 0.9595], ["O", 0.8367, 0.7319, 0.8981], ["O", 0.4724, 0.4947, 0.6572], ["Dy", 0.2548, 0.5929, 0.804], ["Dy", 0.5097, 0.1651, 0.9288], ["O", 0.2647, 0.5787, 0.7546], ["O", 0.5266, 0.4666, 0.8978], ["O", 0.238, 0.7919, 0.7217], ["O", 0.4754, 0.6197, 0.7951], ["Dy", 0.273, 0.4992, 0.6759], ["Dy", 0.633, 0.6688, 0.6867], ["O", 0.6606, 0.2948, 0.7113], ["O", 0.3476, 0.151, 0.6591], ["O", 0.7991, 0.0676, 0.8981]]}, "structure_after_r2scan": {"lattice_angstrom": [[9.567, 5.524, 0.0], [-9.567, 5.524, 0.0], [0.0, 0.0, 45.552]], "sites_fractional": [["Ga", 0.0143, 0.5018, 0.6182], ["Ga", 0.1656, 0.8339, 0.6169], ["Ga", 0.9975, 0.9944, 0.618], ["Ga", 0.1598, 0.3211, 0.6146], ["Ga", 0.3356, 0.67, 0.6068], ["Ga", 0.3328, 0.1618, 0.6187], ["Ga", 0.4983, 0.4984, 0.6167], ["Ga", 0.668, 0.8313, 0.6159], ["Ga", 0.4982, 0.0004, 0.6153], ["Ga", 0.6706, 0.3359, 0.6146], ["Ga", 0.8299, 0.6633, 0.6179], ["Ga", 0.8349, 0.171, 0.617], ["N", 0.1685, 0.6699, 0.6012], ["N", 0.3315, 0.9983, 0.6019], ["N", 0.1669, 0.1585, 0.602], ["N", 0.3299, 0.4974, 0.6024], ["N", 0.5036, 0.8354, 0.6007], ["N", 0.4981, 0.3321, 0.6027], ["N", 0.6639, 0.663, 0.602], ["N", 0.8337, 0.0015, 0.6029], ["N", 0.6665, 0.1664, 0.6017], ["N", 0.8437, 0.5032, 0.603], ["N", 0.997, 0.8289, 0.6025], ["N", 0.0004, 0.3325, 0.6013], ["Ga", 0.1639, 0.6671, 0.5581], ["Ga", 0.3327, 0.0002, 0.5594], ["Ga", 0.1668, 0.164, 0.5595], ["Ga", 0.3331, 0.4974, 0.5582], ["Ga", 0.5031, 0.8362, 0.5578], ["Ga", 0.499, 0.3322, 0.5596], ["Ga", 0.667, 0.6662, 0.5593], ["Ga", 0.8345, 0.0012, 0.5598], ["Ga", 0.6673, 0.1669, 0.5591], ["Ga", 0.8356, 0.5015, 0.5599], ["Ga", 0.9991, 0.8329, 0.5598], ["Ga", 0.9992, 0.3332, 0.559], ["N", 0.0, 0.5, 0.5449], ["N", 0.1667, 0.8333, 0.5449], ["N", 0.0, 0.0, 0.5449], ["N", 0.1667, 0.3333, 0.5449], ["N", 0.3333, 0.6667, 0.5449], ["N", 0.3333, 0.1667, 0.5449], ["N", 0.5, 0.5, 0.5449], ["N", 0.6667, 0.8333, 0.5449], ["N", 0.5, 0.0, 0.5449], ["N", 0.6667, 0.3333, 0.5449], ["N", 0.8333, 0.6667, 0.5449], ["N", 0.8333, 0.1667, 0.5449], ["Ga", 0.0, 0.5, 0.5019], ["Ga", 0.1667, 0.8333, 0.5019], ["Ga", 0.0, 0.0, 0.5019], ["Ga", 0.1667, 0.3333, 0.5019], ["Ga", 0.3333, 0.6667, 0.5019], ["Ga", 0.3333, 0.1667, 0.5019], ["Ga", 0.5, 0.5, 0.5019], ["Ga", 0.6667, 0.8333, 0.5019], ["Ga", 0.5, 0.0, 0.5019], ["Ga", 0.6667, 0.3333, 0.5019], ["Ga", 0.8333, 0.6667, 0.5019], ["Ga", 0.8333, 0.1667, 0.5019], ["N", 0.1667, 0.6667, 0.4879], ["N", 0.3333, 1.0, 0.4879], ["N", 0.1667, 0.1667, 0.4879], ["N", 0.3333, 0.5, 0.4879], ["N", 0.5, 0.8333, 0.4879], ["N", 0.5, 0.3333, 0.4879], ["N", 0.6667, 0.6667, 0.4879], ["N", 0.8333, 1.0, 0.4879], ["N", 0.6667, 0.1667, 0.4879], ["N", 0.8333, 0.5, 0.4879], ["N", 0.0, 0.8333, 0.4879], ["N", 1.0, 0.3333, 0.4879], ["Ga", 0.1667, 0.6667, 0.4449], ["Ga", 0.3333, 1.0, 0.4449], ["Ga", 0.1667, 0.1667, 0.4449], ["Ga", 0.3333, 0.5, 0.4449], ["Ga", 0.5, 0.8333, 0.4449], ["Ga", 0.5, 0.3333, 0.4449], ["Ga", 0.6667, 0.6667, 0.4449], ["Ga", 0.8333, 1.0, 0.4449], ["Ga", 0.6667, 0.1667, 0.4449], ["Ga", 0.8333, 0.5, 0.4449], ["Ga", 0.0, 0.8333, 0.4449], ["Ga", 1.0, 0.3333, 0.4449], ["N", 0.0, 0.5, 0.4309], ["N", 0.1667, 0.8333, 0.4309], ["N", 0.0, 0.0, 0.4309], ["N", 0.1667, 0.3333, 0.4309], ["N", 0.3333, 0.6667, 0.4309], ["N", 0.3333, 0.1667, 0.4309], ["N", 0.5, 0.5, 0.4309], ["N", 0.6667, 0.8333, 0.4309], ["N", 0.5, 0.0, 0.4309], ["N", 0.6667, 0.3333, 0.4309], ["N", 0.8333, 0.6667, 0.4309], ["N", 0.8333, 0.1667, 0.4309], ["Ga", 0.0, 0.5, 0.3879], ["Ga", 0.1667, 0.8333, 0.3879], ["Ga", 0.0, 0.0, 0.3879], ["Ga", 0.1667, 0.3333, 0.3879], ["Ga", 0.3333, 0.6667, 0.3879], ["Ga", 0.3333, 0.1667, 0.3879], ["Ga", 0.5, 0.5, 0.3879], ["Ga", 0.6667, 0.8333, 0.3879], ["Ga", 0.5, 0.0, 0.3879], ["Ga", 0.6667, 0.3333, 0.3879], ["Ga", 0.8333, 0.6667, 0.3879], ["Ga", 0.8333, 0.1667, 0.3879], ["N", 0.1667, 0.6667, 0.3738], ["N", 0.3333, 1.0, 0.3738], ["N", 0.1667, 0.1667, 0.3738], ["N", 0.3333, 0.5, 0.3738], ["N", 0.5, 0.8333, 0.3738], ["N", 0.5, 0.3333, 0.3738], ["N", 0.6667, 0.6667, 0.3738], ["N", 0.8333, 1.0, 0.3738], ["N", 0.6667, 0.1667, 0.3738], ["N", 0.8333, 0.5, 0.3738], ["N", 0.0, 0.8333, 0.3738], ["N", 1.0, 0.3333, 0.3738], ["H", 0.3333, 1.0, 0.3514], ["H", 0.1667, 0.1667, 0.3514], ["H", 0.3333, 0.5, 0.3514], ["H", 0.5, 0.8333, 0.3514], ["H", 0.6667, 0.6667, 0.3514], ["H", 0.6667, 0.1667, 0.3514], ["H", 0.8333, 0.5, 0.3514], ["H", 0.0, 0.8333, 0.3514], ["H", 1.0, 0.3333, 0.3514], ["Ga", 0.0051, 0.5042, 0.0019], ["Ga", 0.1646, 0.8361, 0.0016], ["Ga", 0.9999, 0.0092, 0.0003], ["Ga", 0.1667, 0.3318, 0.0004], ["Ga", 0.3364, 0.6748, 0.0003], ["Ga", 0.3355, 0.1656, 0.9995], ["Ga", 0.4961, 0.4995, 1.0], ["Ga", 0.6708, 0.8321, 0.0006], ["Ga", 0.4995, 0.0013, 0.0001], ["Ga", 0.6647, 0.3331, 0.9993], ["Ga", 0.8317, 0.6632, 0.9982], ["Ga", 0.8309, 0.1665, 0.9978], ["N", 0.1695, 0.6722, 0.0153], ["N", 0.3343, 0.0006, 0.0146], ["N", 0.171, 0.1687, 0.0144], ["N", 0.3313, 0.5036, 0.0138], ["N", 0.5053, 0.8371, 0.014], ["N", 0.5, 0.3349, 0.0139], ["N", 0.6666, 0.6632, 0.0137], ["N", 0.8321, 0.0029, 0.0144], ["N", 0.6664, 0.168, 0.0135], ["N", 0.8336, 0.5, 0.0135], ["N", 0.9943, 0.835, 0.0132], ["N", 0.9989, 0.3315, 0.0136], ["Ga", 0.1675, 0.6677, 0.0575], ["Ga", 0.3339, 0.0006, 0.0571], ["Ga", 0.1677, 0.167, 0.057], ["Ga", 0.3331, 0.5006, 0.0567], ["Ga", 0.5009, 0.8342, 0.0568], ["Ga", 0.5001, 0.3335, 0.0566], ["Ga", 0.667, 0.666, 0.0567], ["Ga", 0.8332, 0.0009, 0.0568], ["Ga", 0.6671, 0.167, 0.0564], ["Ga", 0.8329, 0.5002, 0.0566], ["Ga", 0.9984, 0.8334, 0.0565], ["Ga", 0.9994, 0.3322, 0.0566], ["N", 0.0, 0.5, 0.0711], ["N", 0.1667, 0.8333, 0.0711], ["N", 0.0, 0.0, 0.0711], ["N", 0.1667, 0.3333, 0.0711], ["N", 0.3333, 0.6667, 0.0711], ["N", 0.3333, 0.1667, 0.0711], ["N", 0.5, 0.5, 0.0711], ["N", 0.6667, 0.8333, 0.0711], ["N", 0.5, 0.0, 0.0711], ["N", 0.6667, 0.3333, 0.0711], ["N", 0.8333, 0.6667, 0.0711], ["N", 0.8333, 0.1667, 0.0711], ["Ga", 0.0, 0.5, 0.114], ["Ga", 0.1667, 0.8333, 0.114], ["Ga", 0.0, 0.0, 0.114], ["Ga", 0.1667, 0.3333, 0.114], ["Ga", 0.3333, 0.6667, 0.114], ["Ga", 0.3333, 0.1667, 0.114], ["Ga", 0.5, 0.5, 0.114], ["Ga", 0.6667, 0.8333, 0.114], ["Ga", 0.5, 0.0, 0.114], ["Ga", 0.6667, 0.3333, 0.114], ["Ga", 0.8333, 0.6667, 0.114], ["Ga", 0.8333, 0.1667, 0.114], ["N", 0.1667, 0.6667, 0.1281], ["N", 0.3333, 1.0, 0.1281], ["N", 0.1667, 0.1667, 0.1281], ["N", 0.3333, 0.5, 0.1281], ["N", 0.5, 0.8333, 0.1281], ["N", 0.5, 0.3333, 0.1281], ["N", 0.6667, 0.6667, 0.1281], ["N", 0.8333, 1.0, 0.1281], ["N", 0.6667, 0.1667, 0.1281], ["N", 0.8333, 0.5, 0.1281], ["N", 0.0, 0.8333, 0.1281], ["N", 1.0, 0.3333, 0.1281], ["Ga", 0.1667, 0.6667, 0.171], ["Ga", 0.3333, 1.0, 0.171], ["Ga", 0.1667, 0.1667, 0.171], ["Ga", 0.3333, 0.5, 0.171], ["Ga", 0.5, 0.8333, 0.171], ["Ga", 0.5, 0.3333, 0.171], ["Ga", 0.6667, 0.6667, 0.171], ["Ga", 0.8333, 1.0, 0.171], ["Ga", 0.6667, 0.1667, 0.171], ["Ga", 0.8333, 0.5, 0.171], ["Ga", 0.0, 0.8333, 0.171], ["Ga", 1.0, 0.3333, 0.171], ["N", 0.0, 0.5, 0.1851], ["N", 0.1667, 0.8333, 0.1851], ["N", 0.0, 0.0, 0.1851], ["N", 0.1667, 0.3333, 0.1851], ["N", 0.3333, 0.6667, 0.1851], ["N", 0.3333, 0.1667, 0.1851], ["N", 0.5, 0.5, 0.1851], ["N", 0.6667, 0.8333, 0.1851], ["N", 0.5, 0.0, 0.1851], ["N", 0.6667, 0.3333, 0.1851], ["N", 0.8333, 0.6667, 0.1851], ["N", 0.8333, 0.1667, 0.1851], ["Ga", 0.0, 0.5, 0.2281], ["Ga", 0.1667, 0.8333, 0.2281], ["Ga", 0.0, 0.0, 0.2281], ["Ga", 0.1667, 0.3333, 0.2281], ["Ga", 0.3333, 0.6667, 0.2281], ["Ga", 0.3333, 0.1667, 0.2281], ["Ga", 0.5, 0.5, 0.2281], ["Ga", 0.6667, 0.8333, 0.2281], ["Ga", 0.5, 0.0, 0.2281], ["Ga", 0.6667, 0.3333, 0.2281], ["Ga", 0.8333, 0.6667, 0.2281], ["Ga", 0.8333, 0.1667, 0.2281], ["N", 0.1667, 0.6667, 0.2421], ["N", 0.3333, 1.0, 0.2421], ["N", 0.1667, 0.1667, 0.2421], ["N", 0.3333, 0.5, 0.2421], ["N", 0.5, 0.8333, 0.2421], ["N", 0.5, 0.3333, 0.2421], ["N", 0.6667, 0.6667, 0.2421], ["N", 0.8333, 1.0, 0.2421], ["N", 0.6667, 0.1667, 0.2421], ["N", 0.8333, 0.5, 0.2421], ["N", 0.0, 0.8333, 0.2421], ["N", 1.0, 0.3333, 0.2421], ["H", 0.3333, 1.0, 0.2645], ["H", 0.1667, 0.1667, 0.2645], ["H", 0.3333, 0.5, 0.2645], ["H", 0.5, 0.8333, 0.2645], ["H", 0.6667, 0.6667, 0.2645], ["H", 0.6667, 0.1667, 0.2645], ["H", 0.8333, 0.5, 0.2645], ["H", 0.0, 0.8333, 0.2645], ["H", 1.0, 0.3333, 0.2645], ["O", 0.9256, 0.3537, 0.7257], ["Dy", 0.1896, 0.51, 0.9367], ["O", 0.8317, 0.6556, 0.956], ["O", 0.916, 0.5633, 0.8825], ["Dy", 0.7095, 0.1523, 0.8657], ["Dy", 0.5116, 0.2574, 0.8017], ["O", 0.8569, 0.0597, 0.7147], ["O", 0.3375, 0.6996, 0.96], ["Dy", 0.6705, 0.0035, 0.6784], ["Si", 0.5831, 0.5681, 0.8035], ["O", 0.9142, 0.2918, 0.8488], ["O", 0.6789, 0.8866, 0.7534], ["Dy", 0.5163, 0.3292, 0.6813], ["O", 0.1596, 0.0125, 0.7078], ["Dy", 0.7312, 0.9223, 0.8027], ["O", 0.9541, 0.9811, 0.7622], ["O", 0.6858, 0.2961, 0.898], ["Dy", 0.6442, 0.645, 0.931], ["Dy", 0.9978, 0.8687, 0.9384], ["O", 0.3899, 0.0688, 0.7729], ["O", 0.989, 0.9773, 0.6578], ["O", 0.1591, 0.3012, 0.6539], ["O", 0.5583, 0.482, 0.7176], ["Dy", 0.0736, 0.1482, 0.6885], ["O", 0.9118, 0.5881, 0.7091], ["O", 0.6865, 0.2918, 0.7738], ["Dy", 0.9929, 0.1829, 0.9253], ["O", 0.6071, 0.781, 0.8998], ["O", 0.3698, 0.8311, 0.7922], ["O", 0.1556, 0.8508, 0.9617], ["O", 0.6656, 0.3299, 0.9586], ["Dy", 0.3314, 0.9607, 0.6866], ["O", 0.2481, 0.2405, 0.7705], ["Dy", 0.3486, 0.4034, 0.8636], ["O", 0.6386, 0.9322, 0.8452], ["O", 0.5659, 0.4591, 0.7771], ["Dy", 0.1983, 0.0433, 0.8661], ["O", 0.491, 0.9826, 0.655], ["O", 0.9147, 0.9945, 0.8285], ["O", 0.0257, 0.0241, 0.8978], ["Dy", 0.8531, 0.4496, 0.9332], ["O", 0.0543, 0.5893, 0.8267], ["Dy", 0.7339, 0.1669, 0.7428], ["O", 0.3088, 0.5705, 0.8499], ["Dy", 0.9647, 0.7124, 0.8079], ["O", 0.5427, 0.9965, 0.7159], ["Dy", 0.6791, 0.4461, 0.8694], ["Si", 0.9739, 0.731, 0.8827], ["Dy", 0.1808, 0.0351, 0.7542], ["O", 0.3556, 0.1769, 0.8967], ["O", 0.4884, 0.9698, 0.9009], ["O", 0.0921, 0.3871, 0.7978], ["Dy", 0.0772, 0.4855, 0.8693], ["O", 0.4936, 0.9978, 0.9588], ["O", 0.832, 0.1901, 0.6576], ["Dy", 0.8271, 0.9166, 0.8724], ["O", 0.8063, 0.667, 0.6578], ["O", 0.3543, 0.0244, 0.8294], ["Dy", 0.2967, 0.8353, 0.9321], ["O", 0.818, 0.1522, 0.9571], ["O", 0.2194, 0.2153, 0.839], ["O", 0.0012, 0.8115, 0.8519], ["O", 0.2126, 0.3656, 0.9011], ["O", 0.4819, 0.4975, 0.9594], ["Dy", 0.3706, 0.4521, 0.7469], ["Dy", 0.4525, 0.7856, 0.873], ["O", 0.6824, 0.3587, 0.6541], ["Si", 0.829, 0.9307, 0.7373], ["O", 0.4454, 0.6616, 0.7068], ["O", 0.9877, 0.3839, 0.9121], ["O", 0.1523, 0.8777, 0.7896], ["O", 0.1144, 0.8243, 0.9018], ["O", 0.743, 0.6958, 0.8078], ["Dy", 0.4276, 0.7969, 0.7405], ["O", 0.1637, 0.8267, 0.6572], ["Dy", 0.7272, 0.467, 0.7424], ["O", 0.6448, 0.8239, 0.6558], ["Dy", 0.8622, 0.3925, 0.6816], ["O", 0.252, 0.6664, 0.9002], ["O", 0.3542, 0.1676, 0.9593], ["Dy", 0.9863, 0.7943, 0.6854], ["O", 0.0014, 0.0361, 0.9603], ["Dy", 0.0638, 0.1847, 0.8027], ["O", 0.0264, 0.5206, 0.9621], ["O", 0.9237, 0.5593, 0.7729], ["Dy", 0.8808, 0.3585, 0.805], ["Dy", 0.6504, 0.9622, 0.9346], ["O", 0.8205, 0.8052, 0.7169], ["O", 0.069, 0.5064, 0.6574], ["Dy", 0.3419, 0.3203, 0.9325], ["Dy", 0.068, 0.5746, 0.7383], ["O", 0.5388, 0.4639, 0.8327], ["O", 0.6718, 0.3014, 0.8352], ["O", 0.2405, 0.351, 0.7092], ["O", 0.6823, 0.8189, 0.9602], ["Si", 0.3205, 0.9448, 0.7979], ["O", 0.825, 0.1423, 0.7877], ["O", 0.172, 0.327, 0.9595], ["O", 0.8376, 0.7326, 0.8976], ["O", 0.4736, 0.4948, 0.6576], ["Dy", 0.2561, 0.5979, 0.8043], ["Dy", 0.5118, 0.1672, 0.9287], ["O", 0.2641, 0.58, 0.7551], ["O", 0.5272, 0.4654, 0.8978], ["O", 0.2384, 0.7892, 0.7211], ["O", 0.4762, 0.6223, 0.7952], ["Dy", 0.2756, 0.4989, 0.6762], ["Dy", 0.6345, 0.6679, 0.6871], ["O", 0.6597, 0.293, 0.7115], ["O", 0.348, 0.1512, 0.6593], ["O", 0.8002, 0.0697, 0.8981]]}, "definitions": "The barrier for holes is the channel's valence edge less the insulator's, and that for electrons is the insulator's conduction edge less the channel's. By our own rule, the glass's valence edge passes over one filled level for every 20 anions, which in oxides usually puts it 0.2 to 0.7 eV under the highest, and with nitrogen can put it further. Its conduction edge passes over up to as many empty levels that are spread over fewer than ten atoms.", "run_times": ["r²SCAN and HSE06 on the channel's crystal in our DFT code (4 atoms): 11 s on 16 vCPUs (Intel Xeon).", "melt, quench and vibrations of the glass with PET-MAD, 6 runs (102 atoms): 1,871 to 2,344 s each on 4 vCPUs (AMD EPYC, Intel Xeon).", "r²SCAN relaxation of the glass in our DFT code, 6 runs (102 atoms): 235 to 372 s each on 16 vCPUs (AMD EPYC, Intel Xeon).", "levels of the glass in our DFT code, once with HSE06 and twice with dielectric-dependent PBE0, 6 runs (102 atoms): 291 to 630 s each on 16 vCPUs (AMD EPYC, Intel Xeon).", "melt and quench of the insulator on the channel with PET-MAD, 10 runs (279 atoms): 554 to 1,797 s each on 16 vCPUs (AMD EPYC, Intel Xeon).", "r²SCAN relaxation of the stack in our DFT code, 10 runs (369 atoms): 335 to 1,043 s each on 16 vCPUs (Intel Xeon)."]}